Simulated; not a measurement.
{"formula": "Sc2ZrCo", "space_group": "Pnma", "property": "optical response and colour of a metal", "method": {"name": "r²SCAN", "program": "dft", "known_error": "In our tests on 21 metals, its reflectance near 633 nm missed the measured one by 4 percentage points in the median, but by 19 to 28 in copper, TiN and AuAl₂, and in an earlier test by 38 in VN."}, "notes": ["The spectrum is that of independent particles, without local fields or spin–orbit coupling. The free electrons' damping isn't calculated, but taken as 0.1 eV. The transitions between bands are smeared by 0.1 eV, and their lifetimes, which would smooth peaks and dips, are left out.", "A reflectance is a flat surface's at normal incidence, and the colour is that of its mirror reflection in daylight. They and ε are means over polarisations. The film is free-standing and has that mean ε, and the sunlight is AM1.5G. The sphere is far smaller than the wavelength, and a value for a range is a mean over photon energy.", "The lowest plasmon is taken as the first energy at which ε₁ rises through zero with an ε₂ under 2, or under 5 if that zero is sharp. The strongest peak of energy loss can lie far higher. Over 8 eV ε₁ often grazes zero, so the plasmon can be many eV wide, and another zero could have counted. Its energy hasn't been tested against measurement.", "The remaining notes are on the crystal's structure and ground state.", "r²SCAN puts the magnetic metals Cr, Fe and Co too low in energy beside many of their compounds, so one that has been made can seem unstable, most of all where that element is among its competing phases."], "structure": {"cell": {"a": 6.32, "b": 8.787, "c": 5.81}, "sites": [["Sc", "8d", 0.1765, 0.0642, 0.1785], ["Zr", "4c", 0.0388, 0.25, 0.6259], ["Co", "4c", 0.3919, 0.25, 0.4673]], "relaxed_in": "r²SCAN", "starting_structure": "a calculated one from the Alexandria database"}, "values": {"unscreened_plasma_energy_of_free_electrons_eV": 2.04, "least_unscreened_plasma_energy_over_polarisations_eV": 1.76, "polarisation_of_plasmon_and_onset": "along a", "lowest_plasmon_eV": 14.59, "interband_onset_eV": null, "reflectance_percent": {"450 nm": 53, "550 nm": 54, "633 nm": 56, "650 nm": 56}, "permittivity_at_633_nm": {"ε1": 0.93, "ε2": 24}, "interband_ε2": {"0.5 eV": 54, "0.75 eV": 36, "1 eV": 33, "1.25 eV": 30, "1.5 eV": 27, "2 eV": 23, "3 eV": 17, "5 eV": 6.3}, "colour_CIELAB": {"L*": 78, "a*": 1, "b*": 1, "C*": 2}, "sunlight_absorbed_by_an_opaque_piece_percent": 44, "daylight_through_a_10_nm_film_percent": 22, "width_of_hyperbolic_range_eV": 0.0, "absorption_of_a_small_sphere_in_water_um2_per_um3": {"400 to 700 nm": 14, "700 to 1350 nm": 4.4}, "mean_interband_ε2_from_800_to_2500_nm": 34}, "ground_state": {"method": "r²SCAN", "program": "dft", "energy_above_hull_meV_per_atom": 49, "magnetic_order": "none"}, "notes_on_the_results": {"notes": ["The free electrons' plasma energy is 2.04 eV (2.5 along a, 1.8 along b and 1.8 along c). The plasmon is given for light polarised along a, where the crystal conducts best. That polarisation's ε₁ first rises through zero at 0.68 eV, but with an ε₂ of 50 that is too damped to count as a plasmon. The lowest zero that is sharp, or has little loss, is the plasmon at 14.59 eV.", "For light polarised along a, the ε₂ of the transitions between bands is already over 1 at 0.3 eV, the lowest energy that is looked at, so no onset is given. A clear window, in which it stays under 1 just above the plasmon, is looked for only where the plasmon lies under 5 eV.", "At 633 nm, by axis, ε is −1.3 + 26i along a, 0.57 + 22i along b and 3.6 + 23i along c. Depending on the polarisation, it reflects 59% along a, 55% along b and 54% along c, a contrast of 5 points.", "The absorption of a small sphere of it in water has no strong, clear peak between 0.5 and 5 eV, but rises to 85 μm² per μm³ by 5 eV. The sphere's plasmon needs ε₁ near −3.5 and a small ε₂.", "From 1.86 eV to 2.56 eV, ε₁ is negative for one polarisation and positive for another, and that is the widest of several such stretches. But to count as hyperbolic it has to be larger in size than ε₂ in both, and no such range is 0.05 eV wide. Within that stretch it comes nearest at 2.20 eV, where ε is −2.0 + 21i along a, −1.7 + 18i along b and 2.2 + 22i along c."]}, "run_times": {"this_property": ["r²SCAN single point with independent-particle optics (16 atoms, 200 k-points, 100-point k-mesh for the optics, 278 bands, k·p interpolation between the k-points): 64 s on 16 vCPUs (AMD EPYC)."]}}